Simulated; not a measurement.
{"formula": "Mn5TiO12", "space_group": "C2/m", "property": "a calculation that gave no result", "of": {"calculation": "magnetocrystalline anisotropy", "settings": {"functional": "r2SCAN", "self-consistent": false}}, "method": {"name": "magnetocrystalline anisotropy, for the crystal as relaxed in r²SCAN+U+rVV10 (U = 1.7 eV on Mn and 1.4 eV on Ti)", "program": "dft"}, "notes": ["The remaining notes are on the crystal's structure and ground state.", "In our tests on oxides, the gap in r²SCAN with a U missed measured ones by 0.5 eV on average, and was about as often too wide as too narrow.", "r²SCAN+U+rVV10 can choose the wrong magnetic order, or give one to a crystal that really has none."], "structure": {"cell": {"a": 4.995, "b": 8.651, "c": 8.984, "beta": 100.67}, "sites": [["Mn", "2a", 0, 0, 0], ["Mn", "4g", 0, 0.3332, 0], ["Mn", "4h", 0, 0.1667, 0.5], ["Ti", "2d", 0, 0.5, 0.5], ["O", "4i", 0.1945, 0, 0.6085], ["O", "4i", 0.3689, 0, 0.1065], ["O", "8j", 0.1313, 0.1667, 0.8939], ["O", "8j", 0.2069, 0.3292, 0.6085]], "relaxed_in": "r²SCAN+U+rVV10 (U = 1.7 eV on Mn and 1.4 eV on Ti)", "starting_structure": "a calculated one from the Alexandria database"}, "ground_state": {"method": "r²SCAN+U+rVV10", "program": "dft", "energy_above_hull_meV_per_atom": 104, "magnetic_order": "ferromagnetic"}, "notes_on_the_results": {"notes": ["The anisotropy is not settled, since the spins' response to spin–orbit coupling comes out unstable. An unstable response may be the method's fault, or the calculated collinear order may be no minimum."]}, "run_times": {"this_calculation": ["r²SCAN single point with force-theorem magnetic anisotropy, stopped by an error, 3 runs (18 atoms, 54 k-points, spin-polarised): 25 to 53 s each on 16 vCPUs (AMD EPYC), summing to 1.8 min."]}}